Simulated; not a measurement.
{"formula": "YZrPb", "space_group": "P4/nmm", "property": "relaxed structure and formation energy", "method": {"name": "r²SCAN", "program": "our DFT code", "known_error": "On alloys and other crystals with few anions or none in our tests, it missed measured formation enthalpies by 0.05 eV per atom and volumes by 1.5% on average. Its competing phases and elements may have used any of our builds. Put on one zero, their energies agreed within 0.13 meV per atom in nine of ten, but about one magnetic run in fifty ended in another state."}, "notes": ["A learned potential took the relaxation's first steps, and DFT finished it. No distortion of lower symmetry was looked for, except any that an order of spins or orbitals brings, so the crystal may be unstable against one.", "The values with spin–orbit coupling rest on a further run, with no atom moved and the spins started along c. All the others leave it out. In our tests on six compounds, our DFT code and VASP differed by 0.01 eV per atom on average in the coupling's effect on the formation energy.", "The hull is built from a list of measured and predicted phases of these elements, in the same method. Most of those were relaxed by a learned potential and then loosely by DFT, which in a few left the potential's cell as it was.", "In our tests the cohesive energies of 22 transition metals missed by 0.4 eV per atom on average, and a compound carries its elements' errors in proportion.", "Without spin–orbit coupling, which lowers free atoms of Tl, Pb, Bi and Po, the cohesive energy is too high.", "The states at the Fermi level are averaged over about 0.1 eV.", "The formation energy is relative to hcp Y (ferromagnetic in r²SCAN, unlike the real metal; the moments lower that metal by about 40 meV per Y atom), ω-Zr (lower in r²SCAN than its usual form) and fcc Pb.", "Our list of phases has no other structure of this formula, so none was compared."], "caution": "Some of these results are doubtful; see the notes after them.", "values": {"formation_energy_eV_per_atom": -0.566, "energy_above_hull_meV_per_atom": 0, "cohesive_energy_eV_per_atom": 4.78, "band_gap_eV": 0.0, "states_at_fermi_level_per_eV_per_atom": 0.6, "unenhanced_sommerfeld_coefficient_mJ_per_K2_per_mol_of_atoms": 1.42, "density_g_per_cm3": 7.96, "volume_Å3_per_atom": 26.92, "magnetic_order": "antiferromagnetic", "kind_of_order_is_decided_in_this_method": false, "net_moment_μB_per_formula_unit": 0.0, "formation_energy_with_spin_orbit_eV_per_atom": -0.586, "band_gap_with_spin_orbit_eV": 0.0, "states_at_fermi_level_with_spin_orbit_per_eV_per_atom": 0.58, "dimensions_of_bonding": 3, "is_polar": false, "nearest_neighbours_Å": {"Zr–Zr": 3.11, "Y–Pb": 3.16, "Zr–Pb": 3.16}, "neighbours": {"Y": "5 Pb (4 at 3.16 and 1 at 3.25 Å) and 4 Zr at 3.57 Å", "Zr": "4 Zr at 3.11 Å, 4 Pb at 3.16 Å and 4 Y at 3.57 Å [cuboctahedron]", "Pb": "4 Zr at 3.16 Å and 5 Y (4 at 3.16 and 1 at 3.25 Å)"}, "lowest_mixture_of_other_formulas": [{"formula": "YZr2Pb", "space_group": "Cmcm", "share_of_atoms": 0.491, "formation_energy_eV_per_atom": -0.446, "structure_is_by_analogy": true}, {"formula": "Y4Pb3", "space_group": "I-43d", "share_of_atoms": 0.368, "formation_energy_eV_per_atom": -0.766, "structure_is_by_analogy": true}, {"formula": "Zr5Pb3", "space_group": "P6_3/mcm", "share_of_atoms": 0.14, "formation_energy_eV_per_atom": -0.376, "structure_is_from": "the Materials Project"}], "energy_above_that_mixture_meV_per_atom": -11}, "structure": {"origin_choice": 2, "cell": {"a": 4.404, "c": 8.327}, "sites": [["Y", "2c", 0.25, 0.25, 0.3372], ["Zr", "2a", 0.75, 0.25, 0], ["Pb", "2c", 0.25, 0.25, 0.7281]], "relaxed_in": "r²SCAN", "before_relaxation": {"source": "a calculated one from the Open Quantum Materials Database", "space_group": "P4/nmm", "origin_choice": 2, "cell": {"a": 4.403, "c": 8.328}, "sites": [["Y", "2c", 0.25, 0.25, 0.3377], ["Zr", "2a", 0.75, 0.25, 0], ["Pb", "2c", 0.25, 0.25, 0.7275]]}}, "notes_on_the_results": {"notes": ["The relaxed crystal is itself among the listed phases, one from OQMD.", "The magnetic order is undecided, since the lowest states are too close to rank with confidence. Only some starts reach its moments, and DFT often gives such a metal moments that the real one lacks, so this one's may not be real.", "In its magnetic order, a distortion strains the crystal by up to 0.3%, which is averaged out in the structure that is given."]}, "run_times": {"relaxation_and_ground_state": ["The learned potential PET-MAD, first guess at the structure, which DFT may not use (6 atoms): 12 s on 4 vCPUs (Intel Xeon).", "Our DFT code, r²SCAN single point, 19 runs: from 5 s (6 atoms, 75 k-points, spin-polarised) to 2.4 min (24 atoms, 128 k-points, spin-polarised) on 4 vCPUs, summing to 9.3 min.", "Our DFT code, r²SCAN relaxation, 4 runs (spin-polarised): from 10 s (6 atoms, 216 k-points, 5 steps) to 3.0 min (12 atoms, 140 k-points, 5 steps) on 4 vCPUs, summing to 5.5 min.", "Our DFT code, r²SCAN relaxation (12 atoms, 256 k-points, spin-polarised, 5 steps): 1.7 min on 16 vCPUs (Intel Xeon).", "Our DFT code, r²SCAN single point with band energies (12 atoms, 256 k-points, bands at 213 k-points, spin-polarised): 3.9 min on 4 vCPUs (Intel Xeon 6975P-C).", "Our DFT code, r²SCAN single point with density of states (12 atoms, 72 k-points, 576-point k-mesh for the density of states, spin-polarised): 65 s on 4 vCPUs (Intel Xeon).", "Our DFT code, r²SCAN+SOC single point with density of states (12 atoms, 72 k-points, 576-point k-mesh for the density of states): 7 s on one H100 GPU.", "Together these used 1.8 vCPU-hours and 7 s of an H100."]}}